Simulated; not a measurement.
{"formula": "TlPbSeCl", "space_group": "R3m", "property": "effective masses", "method": {"name": "r²SCAN+rVV10 without spin–orbit coupling or phonons, as the bare bands' conductivity masses, averaged over each edge's carriers at 300 K", "program": "The DFT code and BoltzTraP2 26.3.1", "known_error": "Without spin–orbit coupling, masses in compounds of Tl, Pb, Bi, Po or At can be far off, and in our tests on two lead chalcogenides were about four times the measured ones or more."}, "notes": ["A carrier's mass is the harmonic mean over directions.", "The distance to the next band is the least at one k-point, among the states within 0.1 eV of the edge.", "Spin–orbit coupling on its heavy atoms can change the masses markedly.", "Coordinates of k are in the reciprocal axes of the conventional cell.", "The remaining notes are on the crystal's structure and ground state.", "The ground state's two gaps alone don't show whether spin–orbit coupling has inverted the bands.", "Without spin–orbit coupling, the gap in r²SCAN+rVV10 of a compound of Pb, Bi or Po can be far wider than the real one, as it is in PbTe and Bi₂Te₃.", "With spin–orbit coupling a gap in r²SCAN+rVV10 is usually too narrow, unless the bands are inverted, so it needn't be nearer the real one than the gap without."], "caution": "Some of these results are doubtful; see the notes after them.", "structure": {"cell": {"a": 4.296, "c": 23.028}, "sites": [["Tl", "3a", 0, 0, 0], ["Pb", "3a", 0, 0, 0.1754], ["Se", "3a", 0, 0, 0.5779], ["Cl", "3a", 0, 0, 0.7604]], "relaxed_in": "r²SCAN+rVV10", "starting_structure": "a calculated one from the Alexandria database"}, "values": {"electron_mass_mₑ": 0.44, "electron_masses_by_direction_mₑ": {"in the ab plane": 0.36, "along c": 0.79}, "electron_density_of_states_mass_mₑ": 1.1, "effective_density_of_conduction_states_at_300_K_per_cm3": 2.7e+19, "conduction_bottom_at": "zone-boundary point k = (0.5, 0, 0.5)", "distance_to_the_next_conduction_band_eV": 2.01, "hole_mass_mₑ": 0.4, "hole_masses_by_direction_mₑ": {"in the ab plane": 0.47, "along c": 0.3}, "hole_density_of_states_mass_mₑ": 0.39, "effective_density_of_valence_states_at_300_K_per_cm3": 6.2e+18, "valence_top_at": "Γ", "distance_to_the_next_valence_band_eV": 1.36}, "ground_state": {"method": "r²SCAN+rVV10", "program": "dft", "energy_above_hull_meV_per_atom": 55, "magnetic_order": "none"}, "notes_on_the_results": {"notes": ["HSE06 puts the conduction bottom at Γ, so the electrons' masses may differ from these."]}, "run_times": {"this_property": ["r²SCAN+rVV10 single point with band energies, 6 runs (4 atoms, 81 k-points): from 6 s (bands at 58 k-points) to 24 s (bands at 320 k-points) on 4 vCPUs (Intel Xeon), summing to 80 s.", "BoltzTraP2, band interpolation and Boltzmann transport (4 atoms, 2 bands, 455 irreducible k-points): 31 s on 4 vCPUs (AMD EPYC).", "Together these used 7.4 vCPU-minutes."]}}